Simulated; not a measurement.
{"series": "Guests put into the same voids of amorphous Ti₄₂Si₈N₅₀, in which only the guest changes", "guest": "Li", "host": "amorphous Ti₄₂Si₈N₅₀", "what": "One extra Li atom, put in turn into each cell's roomiest void and the roomiest that lies 4.5 Å or more from that, and the lowest way that was found out of the place in which it comes to rest. That can be the site of a host atom, which it has pushed away. These are single hops, often uphill or with neighbours moving too, and not a path across the film.", "method": "Plane-wave PAW DFT in our DFT code, in neutral cells at the host's own lattice, with a Gaussian smearing of 0.1 eV and no vibrational terms. r²SCAN relaxed the atoms to about 0.025 eV/Å, and ran climbing-image elastic bands to 0.06, at the one k-point (¼, ¼, ¼) and without the program's default test that a top has only one unstable direction. Its energies are single points with a search for lower electronic states, on a shifted 2×2×2 mesh, with a smooth cutoff centred on 510 eV, and are extrapolated to no smearing. PBEsol and RPBE have the same structures, scaled to the host's volume in that functional, with no relaxation or search of their own, so a very low barrier can come out negative. They start from r²SCAN's state, or for a foreign guest from V to Ni afresh, with a moment on it.", "search": "The learned potential PET-MAD-S 1.6 let the guest fall, up to six times, to any lower state that it found within 2 Å or behind a barrier under 0.3 eV. It then pulled it in up to 16 directions until it rested in a well 2 Å or more away, and relaxed up to six of those paths. r²SCAN ran up to four of the lowest. From r²SCAN's start, another learned potential then made bands to up to 32 points around the guest, and r²SCAN ran up to three of the lowest. Where r²SCAN met a lower start, both searches proposed again from there, for up to six rounds in all. r²SCAN's lowest band from the last start that moves the guest 1.8 Å or more is given, with any that ends in a well preferred.", "definitions": "The solution energy is the cell's with the guest, less the host's and that of an atom of the guest's element. Where the host relaxed to a lower state once the guest was taken out, that state is the reference (host_settled_by_eV). The barrier is the path's top over its start, and the top over the element is the sum of those two. Any settling of the glass along the path counts in its top and end. An element's reference is its crystal, relaxed in each functional: body-centred cubic Li. A rate is (kT/h) exp(−barrier/kT), with that prefactor assumed, for a guest that is already at the start. It ignores the hop back, and so is no rate of diffusion. Neighbours lie within 0.45 Å of the sum of the two covalent radii. Charges and volumes are Bader's, and are null where the program warned of unstable basins at or beside the guest, and for Be, whose charges proved erratic. Moments are Hirshfeld's, and in a host that is otherwise no magnet a small one on the cell alone may be an artefact. atoms_near lists those within 3.6 Å of the guest, by their x, y and z from it in Å. band is at the one k-point, and gives each image's distance of the guest from its start in Å, and its energy in eV. Of the other bands, an unfinished one was usually stopped as too high, so its top is no saddle, and one to no well ends under 0.05 eV below its top. band's_warnings are the program's own codes. estimated_change_at_a_relaxed_volume_eV comes from the pressures and the bulk modulus, and isn't included in any value.", "lab_check": "This missed its check. It rests on three loose measurements of Cu's activation energy, with a mark of 25% on average. The last probably includes the energy of solution, and our mean top over the element is 58% under it. We found no value that we could use for amorphous Ta–N, Ta–Si–N, Ti–Si–N, W–N or a carbide. In 32 scored cases in metallic glasses the same barrier was on average 53% off, and too low in all. So these single hops' barriers and rates shouldn't be taken for those of long-range diffusion. No solution energy was checked.", "known_errors": "Sites differ, so in nitrides and carbides a case's mean solution energy has a standard error of about 0.24 eV (34% of its typical size), and its mean barrier one of 0.23 eV (18%). In other hosts those are 0.16 eV (26%) and 0.18 eV (16%). A missed path leaves a barrier too high, and a missed site leaves a solution energy too high and usually its barrier too low. A settling of the glass that no run exposed counts as binding, and leaves a solution energy too low. The later rounds of the search lowered the first round's top by over 0.1 eV in 161 of 791 voids. In 5% of hops the motion across the top is chiefly the host's, so the barrier of the guest's own step may differ. In 15 cases, a search twice as hard from another seed moved 90 solution energies by a mean of 0.24 eV (31% of their mean size): 22 down and 14 up by over 0.1 eV, and at worst by 2.0. It moved 88 barriers by a mean of 0.29 eV (22% of their mean size): 22 down and 24 up by over 0.1 eV, and at worst by 2.5. It moved those 15 cases' mean barriers by a mean of 0.16 eV (12% of their mean size). Going from the one k-point to the mesh moved 1309 barriers of voids and vacancies by a mean of 0.05 eV (5% of their mean size), and a 3×3×3 mesh then moved 16 voids' barriers by a mean of 0.02 eV (1% of their mean size). VASP's r²SCAN, on the same structures, differed from 23 barriers by a mean of 0.005 eV (0.5% of their mean size). The test of a top's order left 13 voids' barriers unchanged, 12 of them in metallic glasses. Three more, in trial cells of nitrides, gave no comparison, as the repeat found a lower start. No larger cell was tried.", "the_host": {"cells": "3 periodic cells with no surface, chosen from four or five for a low energy and no strong Bragg peak, though so small a cell can be partly ordered or demixed. Learned potentials quenched them from the melt (NEP89, under 1 GPa, at about 100 and 400 K/ps; PET-MAD-S 1.6 at about 200 K/ps), with springs to keep hot anions from pairing. The learned PET-MAD-S 1.6 annealed each briefly and kept whichever of 560 or more local disturbances, swaps of unlike atoms among them, lowered it, and r²SCAN relaxed it to about zero stress. Such a glass can still settle further, and a deposited film can be more porous, less pure or crystalline.", "atoms_in_a_cell": {"N": 60, "Si": 10, "Ti": 50}, "in_r²SCAN_without_spin": {"density_g_cm3": 4.37, "one_cell's_rough_bulk_modulus_GPa": 180, "states_at_the_Fermi_level_per_eV_and_atom": 0.34, "mean_Bader_charges_e": {"N": -1.82, "Si": 1.97, "Ti": 1.79}}}, "over_the_voids": {"solution_energy_eV": {"count": 6, "mean": {"r²SCAN": -1.03, "PBEsol": -1.1, "RPBE": -0.84}, "r²SCAN's_range": [-1.38], "r²SCAN's_standard_error": 0.13, "methods'_agreement_beyond_0.05_eV": {"on_each_member's_sign": {"agree": 6, "disagree": 0}, "on_each_pair's_order": {"agree": 15, "disagree": 0}}}, "barrier_eV": {"count": 6, "mean": {"r²SCAN": 1.31, "PBEsol": 1.3, "RPBE": 1.15}, "r²SCAN's_range": [2.15], "r²SCAN's_standard_error": 0.29, "methods'_agreement_beyond_0.05_eV": {"on_each_member's_sign": {"agree": 6, "disagree": 0}, "on_each_pair's_order": {"agree": 14, "disagree": 1}}}, "top_over_the_element_eV": {"count": 6, "mean": {"r²SCAN": 0.28, "PBEsol": 0.19, "RPBE": 0.31}, "r²SCAN's_range": [1.31], "r²SCAN's_standard_error": 0.24, "methods'_agreement_beyond_0.05_eV": {"on_each_member's_sign": {"agree": 3, "disagree": 1, "too_close_to_tell": 2}, "on_each_pair's_order": {"agree": 12, "disagree": 1, "too_close_to_tell": 2}}}}, "voids": [{"cell": 1, "solution_energy_eV": {"r²SCAN": -1.14, "PBEsol": -1.26, "RPBE": -0.94}, "barrier_eV": {"r²SCAN": 1.12, "PBEsol": 1.02, "RPBE": 0.95}, "top_over_the_element_eV": {"r²SCAN": -0.03, "PBEsol": -0.24, "RPBE": 0.01}, "end_over_start_eV": {"r²SCAN": 0.78, "PBEsol": 0.69, "RPBE": 0.69}, "log10_of_the_hop's_rate_per_s": {"100 °C": {"r²SCAN": -2.2, "PBEsol": -0.9, "RPBE": 0.0, "spread": 2.2}, "400 °C": {"r²SCAN": 4.8, "PBEsol": 5.5, "RPBE": 6.0, "spread": 1.2}}, "in_r²SCAN": {"start's_distance_from_the_void_Å": 0.9, "at_the_start": {"neighbours": {"N": {"count": 4, "shortest_Å": 1.99, "mean_Å": 2.18}, "Si": {"count": 1, "shortest_Å": 2.66, "mean_Å": 2.66}, "Ti": {"count": 5, "shortest_Å": 2.71, "mean_Å": 2.94}}, "charge_e": 0.89, "volume_Å³": 3.3, "moment_μB": 0.0, "atoms_near": "N -0.96 1.74 -0.11; N 0.59 -1.70 -1.31; N 1.89 0.86 -0.83; N -1.46 -1.26 1.21; Si 1.91 -0.61 -1.76; Ti -0.92 -2.54 -0.20; Ti -1.96 0.81 1.81; N -2.05 -0.75 -1.77; Ti 0.78 2.75 -0.21; Ti -2.53 1.30 -1.11; N -0.28 1.28 2.82; Si 2.90 1.05 0.62; Ti -0.53 -0.92 -3.12; N 2.43 0.46 2.19; Si 1.06 0.35 3.27; Ti -3.26 -1.23 -0.12"}, "host_atoms_displaced_over_1_Å_at_the_start": {}, "rise_in_the_cell's_pressure_on_insertion_GPa": 0.28, "estimated_change_at_a_relaxed_volume_eV": {"solution_energy": 0.0, "barrier": -0.01}, "at_the_top": {"neighbours": {"N": {"count": 2, "shortest_Å": 1.89, "mean_Å": 1.98}, "Si": {"count": 1, "shortest_Å": 2.56, "mean_Å": 2.56}, "Ti": {"count": 4, "shortest_Å": 2.54, "mean_Å": 2.74}}, "charge_e": 0.87, "volume_Å³": 3.3, "moment_μB": 0.0, "atoms_near": "N -0.92 0.89 1.39; N 1.92 -0.14 0.78; N -0.57 -0.32 -2.45; Ti 0.83 1.82 1.57; Ti -0.51 -2.05 -1.43; Si 1.95 -1.66 -0.09; N -2.00 -1.78 -0.03; Ti -2.59 0.33 0.63; N 0.62 -2.77 0.27; N 1.64 -1.55 -1.78; Si 1.16 -0.34 -2.84; N 1.23 2.87 -0.07; Ti 2.78 1.33 -0.76; N 1.67 1.27 -2.46; N -1.70 2.51 -1.85; Ti -0.47 1.63 -3.13"}, "moving_most_across_the_top": "the guest", "at_the_end": {"neighbours": {"N": {"count": 4, "shortest_Å": 2.07, "mean_Å": 2.19}, "Ti": {"count": 7, "shortest_Å": 2.57, "mean_Å": 2.88}}, "charge_e": 0.87, "volume_Å³": 3.2, "moment_μB": 0.0}, "jump_Å": 3.3, "neighbours_left_behind": 6, "other_atoms_that_moved_over_1_Å": [], "band": [[0.0, 0.0], [0.6, 0.22], [1.3, 0.81], [2.0, 1.11], [2.6, 1.0], [3.0, 0.87], [3.3, 0.78]], "other_bands'_tops_eV": ["1.11", "1.78", "1.78 (unfinished)", "3.28 (unfinished)"], "moved_with_spin": false, "rise_in_the_cell's_pressure_from_start_to_top_GPa": 0.41}}, {"cell": 1, "solution_energy_eV": {"r²SCAN": -1.3, "PBEsol": -1.38, "RPBE": -1.05}, "barrier_eV": {"r²SCAN": 1.96, "PBEsol": 1.93, "RPBE": 1.76}, "top_over_the_element_eV": {"r²SCAN": 0.65, "PBEsol": 0.55, "RPBE": 0.71}, "end_over_start_eV": {"r²SCAN": 0.16, "PBEsol": 0.13, "RPBE": 0.1}, "log10_of_the_hop's_rate_per_s": {"100 °C": {"r²SCAN": -13.5, "PBEsol": -13.2, "RPBE": -10.9, "spread": 2.6}, "400 °C": {"r²SCAN": -1.5, "PBEsol": -1.3, "RPBE": 0.0, "spread": 1.5}}, "in_r²SCAN": {"start's_distance_from_the_void_Å": 0.6, "at_the_start": {"neighbours": {"N": {"count": 4, "shortest_Å": 2.06, "mean_Å": 2.21}, "Si": {"count": 1, "shortest_Å": 2.75, "mean_Å": 2.75}, "Ti": {"count": 6, "shortest_Å": 2.79, "mean_Å": 2.96}}, "charge_e": 0.89, "volume_Å³": 3.3, "moment_μB": 0.0, "atoms_near": "N 1.03 0.87 -1.56; N 0.82 0.55 1.97; N -0.64 2.12 0.46; N -1.96 -0.19 -1.18; N -0.02 -2.50 -0.36; Si 2.46 0.03 -1.22; Ti -1.38 1.07 2.17; Ti -0.55 0.52 -2.74; Ti -2.27 1.76 -0.59; Ti -1.54 -2.01 -1.51; Ti 0.38 2.85 -1.12; Ti 0.94 2.61 1.56; N 2.46 -1.71 -1.10; Si 2.58 0.65 1.85; N 3.30 0.29 0.33; Ti 1.81 -2.80 0.56; N -3.09 0.96 1.19; N 0.72 -2.57 2.33; N -0.20 -1.64 -3.18; Ti 0.93 -0.97 3.32"}, "host_atoms_displaced_over_1_Å_at_the_start": {}, "rise_in_the_cell's_pressure_on_insertion_GPa": 0.06, "estimated_change_at_a_relaxed_volume_eV": {"solution_energy": 0.0, "barrier": -0.02}, "at_the_top": {"neighbours": {"N": {"count": 3, "shortest_Å": 1.79, "mean_Å": 1.87}, "Si": {"count": 1, "shortest_Å": 2.16, "mean_Å": 2.16}, "Ti": {"count": 4, "shortest_Å": 2.36, "mean_Å": 2.67}}, "charge_e": 0.84, "volume_Å³": 2.7, "moment_μB": 0.0, "atoms_near": "N -1.24 -0.65 -1.12; N 1.45 -0.71 0.96; N 0.16 1.86 0.49; Si 1.58 1.06 1.01; Ti -1.65 1.57 -0.62; Ti 0.14 -2.38 0.37; N -0.96 -1.55 1.75; Ti -2.51 -1.03 0.64; Ti -0.50 -1.77 -2.51; N 2.92 1.17 -0.08; N -3.01 0.79 0.90; Ti 0.89 -1.77 2.72; Ti 3.30 -0.93 0.22; N -0.58 2.42 -2.44"}, "moving_most_across_the_top": "the guest", "at_the_end": {"neighbours": {"N": {"count": 4, "shortest_Å": 1.99, "mean_Å": 2.18}, "Si": {"count": 1, "shortest_Å": 2.66, "mean_Å": 2.66}, "Ti": {"count": 5, "shortest_Å": 2.71, "mean_Å": 2.94}}, "charge_e": 0.89, "volume_Å³": 3.3, "moment_μB": 0.0}, "jump_Å": 4.68, "neighbours_left_behind": 10, "other_atoms_that_moved_over_1_Å": [], "band": [[0.0, 0.0], [0.6, 0.29], [1.2, 0.94], [1.9, 1.51], [2.5, 1.93], [3.0, 1.61], [3.4, 1.04], [3.9, 0.51], [4.3, 0.25], [4.7, 0.15]], "other_bands'_tops_eV": ["1.93", "2.28 (unfinished)", "2.31 (unfinished)"], "moved_with_spin": false, "rise_in_the_cell's_pressure_from_start_to_top_GPa": 0.85}}, {"cell": 2, "solution_energy_eV": {"r²SCAN": -1.38, "PBEsol": -1.49, "RPBE": -1.25}, "barrier_eV": {"PBEsol": 1.38, "RPBE": 1.27}, "top_over_the_element_eV": {"RPBE": 0.03}, "end_over_start_eV": {"PBEsol": 0.3, "RPBE": 0.53}, "log10_of_the_hop's_rate_per_s": {"100 °C": {"r²SCAN": -7.0, "PBEsol": -5.7, "RPBE": -4.3, "spread": 2.7}, "400 °C": {"r²SCAN": 2.1, "PBEsol": 2.8, "RPBE": 3.6, "spread": 1.5}}, "host_settled_by_eV": {"r²SCAN": 0.22}, "in_r²SCAN": {"start's_distance_from_the_void_Å": 1.8, "at_the_start": {"neighbours": {"N": {"count": 3, "shortest_Å": 1.98, "mean_Å": 2.14}, "Si": {"count": 2, "shortest_Å": 2.75, "mean_Å": 2.75}, "Ti": {"count": 6, "shortest_Å": 2.73, "mean_Å": 3.02}}, "charge_e": 0.88, "volume_Å³": 3.4, "moment_μB": 0.0, "atoms_near": "N 0.44 -1.85 -0.55; N 0.75 1.81 -0.96; N 1.94 0.19 1.18; Ti 2.38 -1.33 -0.04; Si -2.66 0.02 0.69; Si 0.58 1.03 -2.49; Ti 0.74 1.15 2.48; N -0.36 -0.54 2.82; Ti -1.67 -2.26 -0.89; Ti 2.18 2.24 0.20; Ti -0.61 3.13 -0.12; Ti 0.43 -3.13 0.91; N -1.90 -1.03 -2.55; Si -2.08 1.93 1.98; Ti 1.66 -1.41 2.81"}, "host_atoms_displaced_over_1_Å_at_the_start": {"Ti": 1}, "rise_in_the_cell's_pressure_on_insertion_GPa": 0.36, "estimated_change_at_a_relaxed_volume_eV": {"solution_energy": 0.0, "barrier": -0.03}, "at_the_top": {"neighbours": {"N": {"count": 1, "shortest_Å": 1.94, "mean_Å": 1.94}, "Si": {"count": 1, "shortest_Å": 2.35, "mean_Å": 2.35}, "Ti": {"count": 3, "shortest_Å": 2.59, "mean_Å": 2.83}}, "charge_e": 0.87, "volume_Å³": 3.6, "moment_μB": 0.0, "atoms_near": "N -0.35 1.87 0.41; Si -1.67 -0.60 -1.54; N 0.72 -0.37 2.32; Ti 1.10 -2.02 1.19; Ti 1.07 1.76 1.58; N -0.82 -2.50 0.63; N -2.19 1.07 -1.81; N 0.53 0.51 -3.12; N 2.86 1.22 1.04; Ti 0.21 -1.46 -2.97; Si 2.18 -2.29 -1.11; Ti -2.01 2.50 1.01"}, "moving_most_across_the_top": "the guest", "at_the_end": {"neighbours": {"N": {"count": 4, "shortest_Å": 2.05, "mean_Å": 2.14}, "Si": {"count": 1, "shortest_Å": 2.48, "mean_Å": 2.48}, "Ti": {"count": 7, "shortest_Å": 2.61, "mean_Å": 2.96}}, "charge_e": 0.88, "volume_Å³": 3.1, "moment_μB": 0.0}, "jump_Å": 3.79, "neighbours_left_behind": 7, "other_atoms_that_moved_over_1_Å": ["Si 1.1"], "band": [[0.0, 0.0], [0.5, 0.04], [0.4, 0.16], [0.1, 0.65], [0.7, 0.98], [1.9, 1.48], [2.8, 0.98], [3.3, 0.72], [3.4, 0.85], [3.6, 0.61], [3.8, 0.49]], "other_bands'_tops_eV": ["1.68 (unfinished)", "1.69 (unfinished)", "1.88 (unfinished)", "1.95 (unfinished)"], "proposed_paths_that_gave_no_band": 1, "moved_with_spin": false, "rise_in_the_cell's_pressure_from_start_to_top_GPa": 0.7}}, {"cell": 2, "doubts": ["Some of these results are doubtful; see the notes after them."], "solution_energy_eV": {"r²SCAN": -0.94, "PBEsol": -1.15, "RPBE": -0.77}, "barrier_eV": {"r²SCAN": 0.97, "PBEsol": 1.09, "RPBE": 0.74}, "top_over_the_element_eV": {"r²SCAN": 0.03, "PBEsol": -0.06, "RPBE": -0.02}, "end_over_start_eV": {"r²SCAN": 0.34, "PBEsol": 0.37}, "log10_of_the_hop's_rate_per_s": {"100 °C": {"r²SCAN": -0.2, "PBEsol": -1.8, "RPBE": 2.8, "spread": 4.6}, "400 °C": {"r²SCAN": 5.9, "PBEsol": 5.0, "RPBE": 7.6, "spread": 2.6}}, "host_settled_by_eV": {"r²SCAN": 0.55}, "in_r²SCAN": {"start's_distance_from_the_void_Å": 0.8, "at_the_start": {"neighbours": {"N": {"count": 3, "shortest_Å": 2.11, "mean_Å": 2.15}, "Si": {"count": 1, "shortest_Å": 2.56, "mean_Å": 2.56}, "Ti": {"count": 6, "shortest_Å": 2.54, "mean_Å": 2.98}}, "charge_e": 0.88, "volume_Å³": 3.3, "moment_μB": 0.0, "atoms_near": "N -0.26 2.04 0.44; N -1.95 -0.33 -0.84; N 0.59 -1.38 -1.58; Ti -2.12 1.40 0.07; Si 1.41 0.10 -2.13; N 2.46 0.58 -0.79; N 0.30 1.52 -2.35; N 2.00 -1.68 1.07; Ti 0.62 -2.80 0.19; Ti -1.34 -1.92 -1.72; Si 2.80 -0.22 0.72; Ti -2.43 -1.75 0.96; N 2.28 0.85 2.02; Ti 1.67 2.59 0.73; Ti -1.62 0.26 2.81; Ti 1.55 -0.91 2.84; N -1.40 -3.10 -0.23"}, "host_atoms_displaced_over_1_Å_at_the_start": {"N": 3, "Si": 1, "Ti": 2}, "rise_in_the_cell's_pressure_on_insertion_GPa": -0.11, "estimated_change_at_a_relaxed_volume_eV": {"solution_energy": 0.0, "barrier": 0.01}, "at_the_top": {"neighbours": {"N": {"count": 4, "shortest_Å": 1.78, "mean_Å": 2.03}, "Si": {"count": 1, "shortest_Å": 2.51, "mean_Å": 2.51}, "Ti": {"count": 4, "shortest_Å": 2.38, "mean_Å": 2.74}}, "charge_e": 0.86, "volume_Å³": 2.8, "moment_μB": 0.0, "atoms_near": "N -1.15 0.31 -1.32; N 1.26 -1.32 0.35; N 0.47 2.10 0.44; N -1.54 0.49 1.60; Ti 0.32 1.02 2.13; Ti -1.65 1.88 -0.10; Si 0.57 -2.20 -1.06; Ti -0.13 -0.09 -2.79; Si 1.50 -1.90 1.97; Si 3.00 -1.00 0.14; N 1.20 1.45 -2.58; Ti 0.82 2.89 -1.34; N -0.67 -3.27 -0.42; N 3.35 0.56 -0.45; N 0.97 -0.77 3.22; Ti -2.95 -0.16 -1.80; Ti 2.78 2.15 0.65; N 2.30 1.44 2.35; Ti -3.29 -0.40 1.40"}, "moving_most_across_the_top": "the guest", "at_the_end": {"neighbours": {"N": {"count": 5, "shortest_Å": 1.99, "mean_Å": 2.12}, "Si": {"count": 2, "shortest_Å": 2.62, "mean_Å": 2.64}, "Ti": {"count": 6, "shortest_Å": 2.53, "mean_Å": 2.81}}, "charge_e": 0.87, "volume_Å³": 2.7, "moment_μB": 0.0}, "jump_Å": 3.65, "neighbours_left_behind": 8, "other_atoms_that_moved_over_1_Å": [], "band": [[0.0, 0.0], [0.5, 0.15], [0.9, -0.05], [1.2, 0.06], [1.8, 0.62], [2.5, 0.93], [2.7, 0.87], [3.3, 0.42], [3.6, 0.3]], "band's_warnings": ["neb_end_point"], "other_bands'_tops_eV": ["1.51", "1.51", "1.52", "1.91", "1.53 (unfinished)"], "moved_with_spin": false, "rise_in_the_cell's_pressure_from_start_to_top_GPa": 1.39}, "notes_on_the_results": {"doubts": ["The host settled by 0.6 eV around this guest, so its cell is no longer quite the one that other guests met."]}}, {"cell": 3, "solution_energy_eV": {"r²SCAN": -0.84, "PBEsol": -0.83, "RPBE": -0.62}, "barrier_eV": {"r²SCAN": 2.15, "PBEsol": 2.27, "RPBE": 1.99}, "top_over_the_element_eV": {"r²SCAN": 1.31, "PBEsol": 1.44, "RPBE": 1.38}, "end_over_start_eV": {"r²SCAN": 0.47, "PBEsol": 0.52, "RPBE": 0.44}, "log10_of_the_hop's_rate_per_s": {"100 °C": {"r²SCAN": -16.2, "PBEsol": -17.8, "RPBE": -14.0, "spread": 3.8}, "400 °C": {"r²SCAN": -3.0, "PBEsol": -3.9, "RPBE": -1.8, "spread": 2.1}}, "in_r²SCAN": {"start's_distance_from_the_void_Å": 0.8, "at_the_start": {"neighbours": {"N": {"count": 4, "shortest_Å": 1.99, "mean_Å": 2.12}, "Ti": {"count": 7, "shortest_Å": 2.67, "mean_Å": 2.84}}, "charge_e": 0.87, "volume_Å³": 3.1, "moment_μB": 0.0, "atoms_near": "N 1.78 -0.68 -0.57; N -2.10 0.30 0.13; N -0.40 1.37 -1.62; N 0.62 0.89 1.92; Ti 1.49 0.84 -2.05; Ti -1.59 1.08 1.91; Ti -2.22 -1.55 -0.31; Ti 2.55 0.76 0.74; Ti 0.40 2.78 -0.13; Ti 0.90 -2.11 -1.91; Si 0.32 -0.46 2.94; N 0.43 -2.00 2.23; N -1.29 -1.97 -2.04; Ti -2.27 2.15 -0.86; N 2.36 2.21 -0.64; N -1.40 2.92 0.81; Ti -1.12 -0.24 -3.19"}, "host_atoms_displaced_over_1_Å_at_the_start": {}, "rise_in_the_cell's_pressure_on_insertion_GPa": 0.07, "estimated_change_at_a_relaxed_volume_eV": {"solution_energy": 0.0, "barrier": -0.02}, "at_the_top": {"neighbours": {"N": {"count": 3, "shortest_Å": 1.85, "mean_Å": 1.97}, "Ti": {"count": 6, "shortest_Å": 2.2, "mean_Å": 2.73}}, "charge_e": 0.84, "volume_Å³": 2.9, "moment_μB": 0.0}, "moving_most_across_the_top": "the guest", "at_the_end": {"neighbours": {"N": {"count": 3, "shortest_Å": 1.85, "mean_Å": 1.93}, "Si": {"count": 2, "shortest_Å": 2.52, "mean_Å": 2.58}, "Ti": {"count": 5, "shortest_Å": 2.48, "mean_Å": 2.85}}, "charge_e": 0.85, "volume_Å³": 2.8, "moment_μB": 0.0}, "jump_Å": 5.01, "neighbours_left_behind": 10, "other_atoms_that_moved_over_1_Å": [], "band": [[0.0, 0.0], [0.4, 0.16], [1.1, 0.91], [1.7, 1.8], [2.4, 2.12], [3.0, 1.8], [3.6, 1.07], [4.1, 0.72], [4.7, 0.44], [5.0, 0.4]], "other_bands'_tops_eV": ["2.12", "2.33 (unfinished)", "2.72 (unfinished)"], "proposed_paths_that_gave_no_band": 1, "moved_with_spin": false, "rise_in_the_cell's_pressure_from_start_to_top_GPa": 0.74}}, {"cell": 3, "solution_energy_eV": {"PBEsol": -0.51, "RPBE": -0.41}, "barrier_eV": {"PBEsol": 0.1, "RPBE": 0.17}, "top_over_the_element_eV": {"PBEsol": -0.41, "RPBE": -0.23}, "end_over_start_eV": {"PBEsol": -0.08}, "log10_of_the_hop's_rate_per_s": {"100 °C": {"r²SCAN": 10.0, "PBEsol": 11.6, "RPBE": 10.5, "spread": 1.6}, "400 °C": {"r²SCAN": 11.6, "PBEsol": 12.4, "RPBE": 11.8, "spread": 0.8}}, "in_r²SCAN": {"start's_distance_from_the_void_Å": 0.9, "at_the_start": {"neighbours": {"N": {"count": 3, "shortest_Å": 1.89, "mean_Å": 2.05}, "Si": {"count": 2, "shortest_Å": 2.45, "mean_Å": 2.47}, "Ti": {"count": 5, "shortest_Å": 2.66, "mean_Å": 2.93}}, "charge_e": 0.86, "volume_Å³": 3.1, "moment_μB": 0.0}, "host_atoms_displaced_over_1_Å_at_the_start": {}, "rise_in_the_cell's_pressure_on_insertion_GPa": 0.23, "estimated_change_at_a_relaxed_volume_eV": {"solution_energy": 0.0, "barrier": 0.0}, "at_the_top": {"neighbours": {"N": {"count": 2, "shortest_Å": 1.98, "mean_Å": 2.2}, "Si": {"count": 2, "shortest_Å": 2.66, "mean_Å": 2.69}, "Ti": {"count": 5, "shortest_Å": 2.54, "mean_Å": 2.9}}, "charge_e": 0.85, "volume_Å³": 3.5, "moment_μB": 0.0, "atoms_near": "N 0.21 1.87 0.59; N 2.24 -0.62 0.72; Ti 2.18 1.25 0.37; Si 1.25 0.16 -2.35; Si -1.45 2.00 1.12; Ti 1.74 -1.94 -0.79; Ti -2.60 -0.69 0.74; N -2.51 1.52 -0.21; N -2.48 -1.22 -1.16; N 0.47 -1.44 -2.64; N 0.33 1.66 -2.54; N -2.02 0.69 2.24; Ti -1.16 -2.38 -1.82; Ti -0.51 -2.88 1.37; N 0.31 -1.59 2.81; Ti -2.59 0.53 -2.13; Ti -0.53 0.06 3.35; Ti 0.50 3.47 -0.83"}, "moving_most_across_the_top": "the guest", "at_the_end": {"neighbours": {"N": {"count": 3, "shortest_Å": 1.98, "mean_Å": 2.09}, "Ti": {"count": 6, "shortest_Å": 2.48, "mean_Å": 2.76}}, "charge_e": 0.85, "volume_Å³": 3.3, "moment_μB": 0.0}, "jump_Å": 2.13, "neighbours_left_behind": 7, "other_atoms_that_moved_over_1_Å": [], "band": [[0.0, 0.0], [0.4, 0.06], [0.8, 0.17], [1.2, 0.22], [1.6, 0.17], [2.1, 0.1], [2.1, 0.12]], "band's_warnings": ["neb_end_point"], "other_bands'_tops_eV": ["0.22", "0.22", "1.50", "1.98 (unfinished)"], "moved_with_spin": false, "rise_in_the_cell's_pressure_from_start_to_top_GPa": -0.34}}], "run_times": ["a search for paths on the learned potential PET-MAD-S 1.6 (121 atoms): 1,690 s on 16 vCPUs (Intel Xeon).", "r²SCAN relaxations and elastic bands in our DFT code, for a guest in a void, 18 runs (121 atoms): 20 to 89 s each on one H100.", "searches for saddles and their ends with a learned potential, and not DFT, 9 runs (121 atoms): 38 to 183 s each on one shared H100.", "searches for lower electronic states, and single points in r²SCAN, PBEsol and RPBE, in our DFT code, 11 runs (120 to 121 atoms): 33 to 124 s each on one H100.", "a search for paths on the learned potential PET-MAD-S 1.6, 3 runs (121 atoms): 1,489 to 1,990 s each on 4 vCPUs (AMD EPYC).", "r²SCAN relaxation of an element's crystal in our DFT code (1 atoms): 8 s on 8 vCPUs (AMD EPYC).", "PBEsol relaxation of an element's crystal in our DFT code (1 atoms): 7 s on 8 vCPUs (AMD EPYC).", "RPBE relaxation of an element's crystal in our DFT code (1 atoms): 6 s on 8 vCPUs (AMD EPYC).", "searches for lower electronic states, and single points in r²SCAN, PBEsol and RPBE, in our DFT code, 2 runs (120 atoms): 40 to 43 s each on one H200."]}